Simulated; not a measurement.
{"series": "Wet etching of Ge(SiH₃)(OH)₂–SiH₃, with 1 further water molecule", "what_changes": "the etchant", "about": "These values are gathered from the members' own records, and the series may have further members that aren't given here. A pair of members is compared in the methods that have both. The methods disagree on it if two put it in opposite orders, each by more than any stated margin, and it's otherwise too close to tell if one is within that margin. Signs are counted likewise. A percentage is null where the mean size is within the margin. Agreement between methods doesn't show that they're right.", "quantities": [{"quantity": "the free-energy barrier at 25 °C, in kJ/mol, as the largest rise from the separate reactants, their complex or an intermediate", "methods_and_checks": ["Each cluster is a free molecule, whose name gives the bond that breaks after a dash, or as atoms 1 and 2 of its SMILES, and one step's rate isn't a film's etch rate. The functionals' values are def2-TZVPD single points by PySCF 2.15.1, in SMD water unless another continuum is named, on B3LYP-D4's structures, which a learned potential proposed, and with B3LYP-D4's vibrations. Any CCSD(T) is Psi4 1.11's DLPNO, with MP2's correction to the basis limit and ωB97M-V's solvation. The separate reactants are the cluster alone, and the etchant with its waters, each at 1 mol/L but for water, which is pure. Every method's barrier is along the path whose top is the lowest found by ωB97M-V, though it may start from a minimum beside that path, and every method's highest free energy is on that same path, which needn't be the lowest by the other methods. These calculations missed their check against measurements. ωB97M-V's barriers are 13 kJ/mol (17%) off on average for molecules in water, and order 49 of 53 clearly different pairs rightly, but its differences are about as far off as the measured ones are large. Against films' etch rates it's 27 kJ/mol (30%) off for Si, Ge and their compounds, and 44 (54%) too low for metals' oxides. It orders only 24 of 35 clear pairs of films rightly, and wrongly makes nitride faster than silica in dilute HF, and Ge slower than Si in H₂O₂.", {"for": ["OH⁻", "F⁻", "HF₂⁻", "HO₂⁻, as an oxidant"], "about": "The continuum alone hydrates a small ion too weakly, so with few waters the separate reactants lie too high, by tens of kJ/mol where there are none, and the levels above them are too low. The barrier can still be much higher, with so little water to carry a proton or hydrate the group that leaves."}, {"for": ["OH⁻"], "about": "Water's own path also runs in such a bath, so a barrier above water's doesn't mean that this etchant slows the step."}, {"for": ["H₂O₂, as an oxidant", "HO₂⁻, as an oxidant"], "about": "In our oxidations by peroxides, ωB97M-V is on average 14 kJ/mol (about 12% of the barrier) above CCSD(T) at 100 highest saddles whose O–O is over 1.7 Å, by up to 49, but on average level with it at 292 shorter ones. So a barrier with a long O–O is probably too high, and its choice between two mechanisms with unlike O–O lengths is unreliable."}, {"for": ["H₂O₂, as an oxidant", "HO₂⁻, as an oxidant"], "about": "The products' complex is the lowest oxidised form that was found, which may lie further steps beyond the last saddle."}], "members": [{"member": "water", "note": "Direct.", "ωB97M-V": 166.2, "PBE0-D3(BJ)": 161.5, "r²SCAN-D4": 158.7, "LC-ωPBE-D3(BJ)": 178.0, "CCSD(T)": 181.6, "ωB97M-V in C-PCM": 167.6}, {"member": "OH⁻", "note": "Associative.", "ωB97M-V": 59.1, "PBE0-D3(BJ)": 65.0, "r²SCAN-D4": 69.1, "LC-ωPBE-D3(BJ)": 72.4, "CCSD(T)": 71.0, "ωB97M-V in C-PCM": 51.2}, {"member": "HF", "note": "Direct.", "ωB97M-V": 192.2, "PBE0-D3(BJ)": 186.9, "r²SCAN-D4": 168.5, "LC-ωPBE-D3(BJ)": 198.7, "CCSD(T)": 203.5, "ωB97M-V in C-PCM": 194.1}, {"member": "F⁻", "note": "Associative.", "ωB97M-V": 91.9, "PBE0-D3(BJ)": 92.3, "r²SCAN-D4": 87.8, "LC-ωPBE-D3(BJ)": 102.7, "CCSD(T)": 94.6, "ωB97M-V in C-PCM": 86.2}, {"member": "HF₂⁻", "note": "Associative. Its record lists a doubt.", "ωB97M-V": 129.8, "PBE0-D3(BJ)": 131.9, "r²SCAN-D4": 127.1, "LC-ωPBE-D3(BJ)": 149.9, "CCSD(T)": 139.7, "ωB97M-V in C-PCM": 124.7}, {"member": "H₂O₂, as an oxidant", "note": "Oxidation in several steps.", "ωB97M-V": 90.2, "PBE0-D3(BJ)": 89.1, "r²SCAN-D4": 79.7, "LC-ωPBE-D3(BJ)": 120.5, "CCSD(T)": 101.2, "ωB97M-V in C-PCM": 90.1}, {"member": "HO₂⁻, as an oxidant", "note": "Oxidation in several steps.", "ωB97M-V": 38.1, "PBE0-D3(BJ)": 31.2, "r²SCAN-D4": 20.4, "CCSD(T)": 32.5, "ωB97M-V in C-PCM": 44.2}]}, {"quantity": "the path's highest free energy above the separate reactants at 25 °C, in kJ/mol", "methods_and_checks": ["Each cluster is a free molecule, whose name gives the bond that breaks after a dash, or as atoms 1 and 2 of its SMILES, and one step's rate isn't a film's etch rate. The functionals' values are def2-TZVPD single points by PySCF 2.15.1, in SMD water unless another continuum is named, on B3LYP-D4's structures, which a learned potential proposed, and with B3LYP-D4's vibrations. Any CCSD(T) is Psi4 1.11's DLPNO, with MP2's correction to the basis limit and ωB97M-V's solvation. The separate reactants are the cluster alone, and the etchant with its waters, each at 1 mol/L but for water, which is pure. Every method's barrier is along the path whose top is the lowest found by ωB97M-V, though it may start from a minimum beside that path, and every method's highest free energy is on that same path, which needn't be the lowest by the other methods. These calculations missed their check against measurements. ωB97M-V's barriers are 13 kJ/mol (17%) off on average for molecules in water, and order 49 of 53 clearly different pairs rightly, but its differences are about as far off as the measured ones are large. Against films' etch rates it's 27 kJ/mol (30%) off for Si, Ge and their compounds, and 44 (54%) too low for metals' oxides. It orders only 24 of 35 clear pairs of films rightly, and wrongly makes nitride faster than silica in dilute HF, and Ge slower than Si in H₂O₂.", {"for": ["OH⁻", "F⁻", "HF₂⁻", "HO₂⁻, as an oxidant"], "about": "The continuum alone hydrates a small ion too weakly, so with few waters the separate reactants lie too high, by tens of kJ/mol where there are none, and the levels above them are too low. The barrier can still be much higher, with so little water to carry a proton or hydrate the group that leaves."}, {"for": ["OH⁻"], "about": "Water's own path also runs in such a bath, so a barrier above water's doesn't mean that this etchant slows the step."}, {"for": ["H₂O₂, as an oxidant", "HO₂⁻, as an oxidant"], "about": "In our oxidations by peroxides, ωB97M-V is on average 14 kJ/mol (about 12% of the barrier) above CCSD(T) at 100 highest saddles whose O–O is over 1.7 Å, by up to 49, but on average level with it at 292 shorter ones. So a barrier with a long O–O is probably too high, and its choice between two mechanisms with unlike O–O lengths is unreliable."}, {"for": ["H₂O₂, as an oxidant", "HO₂⁻, as an oxidant"], "about": "The products' complex is the lowest oxidised form that was found, which may lie further steps beyond the last saddle."}], "members": [{"member": "water", "ωB97M-V": 166.2, "PBE0-D3(BJ)": 161.5, "r²SCAN-D4": 158.7, "LC-ωPBE-D3(BJ)": 178.0, "CCSD(T)": 181.6, "ωB97M-V in C-PCM": 167.6}, {"member": "OH⁻", "ωB97M-V": 50.1, "PBE0-D3(BJ)": 50.8, "r²SCAN-D4": 50.4, "LC-ωPBE-D3(BJ)": 64.1, "CCSD(T)": 56.7, "ωB97M-V in C-PCM": 29.1}, {"member": "HF", "ωB97M-V": 192.2, "PBE0-D3(BJ)": 186.9, "r²SCAN-D4": 168.5, "LC-ωPBE-D3(BJ)": 198.7, "CCSD(T)": 203.5, "ωB97M-V in C-PCM": 194.1}, {"member": "F⁻", "ωB97M-V": 86.9, "PBE0-D3(BJ)": 85.7, "r²SCAN-D4": 75.2, "LC-ωPBE-D3(BJ)": 102.6, "CCSD(T)": 91.8, "ωB97M-V in C-PCM": 79.6}, {"member": "HF₂⁻", "ωB97M-V": 129.8, "PBE0-D3(BJ)": 131.9, "r²SCAN-D4": 127.1, "LC-ωPBE-D3(BJ)": 149.9, "CCSD(T)": 139.7, "ωB97M-V in C-PCM": 124.7}, {"member": "H₂O₂, as an oxidant", "ωB97M-V": 90.2, "PBE0-D3(BJ)": 89.1, "r²SCAN-D4": 79.7, "LC-ωPBE-D3(BJ)": 120.5, "CCSD(T)": 101.2, "ωB97M-V in C-PCM": 90.1}, {"member": "HO₂⁻, as an oxidant", "ωB97M-V": 13.4, "PBE0-D3(BJ)": 15.4, "r²SCAN-D4": 7.8, "CCSD(T)": 15.6, "ωB97M-V in C-PCM": -2.7}]}, {"quantity": "the free energy of the whole reaction with the neutral reagent, between separate molecules with no explicit water at 25 °C, in kJ/mol", "methods_and_checks": ["Each cluster is a free molecule, whose name gives the bond that breaks after a dash, or as atoms 1 and 2 of its SMILES, and one step's rate isn't a film's etch rate. The functionals' values are def2-TZVPD single points by PySCF 2.15.1, in SMD water unless another continuum is named, on B3LYP-D4's structures, which a learned potential proposed, and with B3LYP-D4's vibrations. Any CCSD(T) is Psi4 1.11's DLPNO, with MP2's correction to the basis limit and ωB97M-V's solvation. The separate reactants are the cluster alone, and the etchant with its waters, each at 1 mol/L but for water, which is pure.", "Against eight measured equilibria, ωB97M-V's net reactions are 28 kJ/mol (109%) too favourable for the four in which HF replaces a borate's OH, and 6 (47%) off on average for the rest.", {"for": ["HF"], "about": "Against the NBS tables (Wagman et al., J. Phys. Chem. Ref. Data 11, Suppl. 2, 1982), ωB97M-V in SMD hydrates a lone HF 14 kJ/mol (43%) too weakly, and a water 4 kJ/mol (16%) too strongly, which by itself makes the side with HF too high."}], "members": [{"member": "water", "ωB97M-V": -41.9, "PBE0-D3(BJ)": -27.2, "r²SCAN-D4": -40.2, "LC-ωPBE-D3(BJ)": -33.3, "CCSD(T)": -37.3, "ωB97M-V in C-PCM": -43.0}, {"member": "HF", "ωB97M-V": -73.9, "PBE0-D3(BJ)": -56.6, "r²SCAN-D4": -72.8, "LC-ωPBE-D3(BJ)": -64.5, "CCSD(T)": -65.0, "ωB97M-V in C-PCM": -73.4}, {"member": "H₂O₂, as an oxidant", "ωB97M-V": -456.6, "PBE0-D3(BJ)": -434.8, "r²SCAN-D4": -448.8, "LC-ωPBE-D3(BJ)": -449.6, "CCSD(T)": -465.3, "ωB97M-V in C-PCM": -457.1}], "agreement": {"margin": 4.0, "all methods": {"on_each_member's_sign": {"agree": 3, "disagree": 0}, "on_each_pair's_order": {"agree": 3, "disagree": 0}}, "PBE0-D3(BJ) against ωB97M-V": {"on_each_member's_sign": {"agree": 3, "disagree": 0}, "on_each_pair's_order": {"agree": 3, "disagree": 0}, "mean_difference": 17.9, "mean_absolute_difference_as_percent_of_the_mean_size": 9.4, "mean_absolute_difference_in_changes_between_members_as_percent_of_their_mean_size": 1.7}, "r²SCAN-D4 against ωB97M-V": {"on_each_member's_sign": {"agree": 3, "disagree": 0}, "on_each_pair's_order": {"agree": 3, "disagree": 0}, "mean_difference": 3.53, "mean_absolute_difference_as_percent_of_the_mean_size": 1.9, "mean_absolute_difference_in_changes_between_members_as_percent_of_their_mean_size": 1.6}, "LC-ωPBE-D3(BJ) against ωB97M-V": {"on_each_member's_sign": {"agree": 3, "disagree": 0}, "on_each_pair's_order": {"agree": 3, "disagree": 0}, "mean_difference": 8.33, "mean_absolute_difference_as_percent_of_the_mean_size": 4.4, "mean_absolute_difference_in_changes_between_members_as_percent_of_their_mean_size": 0.6}, "CCSD(T) against ωB97M-V": {"on_each_member's_sign": {"agree": 3, "disagree": 0}, "on_each_pair's_order": {"agree": 3, "disagree": 0}, "mean_difference": 1.6, "mean_absolute_difference_as_percent_of_the_mean_size": 3.9, "mean_absolute_difference_in_changes_between_members_as_percent_of_their_mean_size": 4.2}, "ωB97M-V in C-PCM against ωB97M-V": {"on_each_member's_sign": {"agree": 3, "disagree": 0}, "on_each_pair's_order": {"agree": 3, "disagree": 0}, "mean_difference": -0.367, "mean_absolute_difference_as_percent_of_the_mean_size": 0.4, "mean_absolute_difference_in_changes_between_members_as_percent_of_their_mean_size": 0.4}}}]}